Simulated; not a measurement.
{"formula": "Ti2NiPd9", "space_group": "P4/mmm", "property": "electric field gradients and quadrupole couplings", "method": {"name": "r²SCAN", "program": "our DFT code", "known_error": "In our tests on 74 crystals, none a known magnet or with a U, 83 quadrupole couplings lay typically 10% from the measured ones, but small ones can be far off, and in four salts with nearly degenerate d orbitals Fe's Mössbauer splittings were mostly 1.6 to 3 times too large."}, "notes": ["The gradients are for atoms at rest. Vzz is the tensor's principal value of largest size. A coupling is the size of eQVzz/h, for the isotope's tabulated quadrupole moment Q (Stone, IAEA, INDC(NDS)-0833, 2021). A site's number counts its element's sites in the structure's order.", "The gradient at Ni is less sure than the known error says. In our repeats of gradients over 0.3 × 10²¹ V/m² that passed our other checks, our DFT code's and VASP's sizes differed by over a quarter at 17 of 48 sites of Ni and 12 of 44 of Ir, against 4% of all others.", "The remaining notes are on the crystal's structure and ground state.", "r²SCAN can give a metal moments that are too large, or that the real one lacks, and can choose the wrong order."], "caution": "Some of these results are doubtful; see the notes after them.", "structure": {"cell": {"a": 3.89, "c": 11.581}, "sites": [["Ti", "2g", 0, 0, 0.3263], ["Ni", "1a", 0, 0, 0], ["Pd", "1c", 0.5, 0.5, 0], ["Pd", "2e", 0, 0.5, 0.5], ["Pd", "2h", 0.5, 0.5, 0.3342], ["Pd", "4i", 0, 0.5, 0.1679]], "relaxed_in": "r²SCAN", "starting_structure": "a calculated one from the Alexandria database"}, "values": {"sites": {"Ti": {"Vzz_1e21_V_per_m2": -0.22, "asymmetry": 0.08, "Vzz_axis": "along c", "isotope": "49Ti", "quadrupole_coupling_size_MHz": 1.34, "highest_NQR_line_MHz": 0.286}, "Ni": {"Vzz_1e21_V_per_m2": 2.36, "asymmetry": 0.77, "isotope": "61Ni", "quadrupole_coupling_size_MHz": 9.26, "highest_NQR_line_MHz": 5.07}, "Pd1": {"Vzz_1e21_V_per_m2": -2.66, "asymmetry": 0.05, "isotope": "105Pd", "quadrupole_coupling_size_MHz": 42.4, "highest_NQR_line_MHz": 12.7}, "Pd2": {"Vzz_1e21_V_per_m2": -7.59, "asymmetry": 0.35, "isotope": "105Pd", "quadrupole_coupling_size_MHz": 121, "highest_NQR_line_MHz": 35.5}, "Pd3": {"Vzz_1e21_V_per_m2": -7.89, "asymmetry": 0.02, "isotope": "105Pd", "quadrupole_coupling_size_MHz": 126, "highest_NQR_line_MHz": 37.8}, "Pd4": {"Vzz_1e21_V_per_m2": -6.03, "asymmetry": 0.11, "isotope": "105Pd", "quadrupole_coupling_size_MHz": 96.3, "highest_NQR_line_MHz": 28.8}}}, "ground_state": {"method": "r²SCAN", "program": "our DFT code", "energy_above_hull_meV_per_atom": 29, "magnetic_order": "antiferromagnetic"}, "notes_on_the_results": {"notes": ["At Ti, a coarser mesh of k-points changes the gradient by 5%.", "The gradient at Pd1, Pd2, Pd3 and Pd4 is what is left of large parts that cancel. In our repeats of gradients over 0.3 × 10²¹ V/m² that passed our other checks, our DFT code's and VASP's sizes differed by over a quarter at 3 of 36 sites of Pd and 12 of 55 of Pt.", "At Ni, Pd1, Pd2, Pd3 and Pd4, a coarser mesh of k-points may change the gradient by up to a quarter, or by 0.04 × 10²¹ V/m² where it is small.", "The gradients are those of the magnetic state, whose order, uneven filling of the orbitals or slight distortion can give a site a gradient or an asymmetry that the structure's symmetry forbids. Where it makes a site's atoms differ, the largest is given. Vzz runs from −6.03 to −5.70 at Pd4. An NQR line leaves out the hyperfine field of that order, which would split it."]}, "run_times": {"this_property": ["Our DFT code, r²SCAN single point with electric field gradients, with its SCF unconverged, 3 runs (24 atoms, spin-polarised): from 4.1 min (320 k-points) to 8.8 min (528 k-points) on 16 vCPUs (AMD EPYC), summing to 18 min.", "Our DFT code, r²SCAN single point with electric field gradients, 2 runs (24 atoms, spin-polarised): 6.1 min (320 k-points) and 10 min (528 k-points) on 32 vCPUs (AMD EPYC).", "Together these used 13 vCPU-hours."]}}